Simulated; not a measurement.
{"formula": "V3OI7", "space_group": "P3m1", "property": "effective masses", "method": {"name": "r²SCAN+U+rVV10 without spin–orbit coupling or phonons, as the bare bands' conductivity masses, averaged over each edge's carriers at 300 K", "program": "The DFT code and BoltzTraP2 26.3.1"}, "notes": ["A carrier's mass is the harmonic mean over directions.", "The distance to the next band is the least at one k-point, among the states within 0.1 eV of the edge.", "A density-of-states mass is that of one band with both spins which would hold as many carriers.", "The moments are held in their order, which a real crystal may have lost at 300 K. Another order, even of nearly the same energy, can halve or double a heavy mass.", "Values are capped at 50 mₑ. A heavier mass is only rough, and the interpolation's noise can make it far too light.", "These masses can depend strongly on the U, and with the same U two codes differed by a quarter in one of our tests. Real carriers in such a crystal may hop as small polarons, which are left out.", "The remaining notes are on the crystal's structure and ground state.", "The ground state's two gaps alone don't show whether spin–orbit coupling has inverted the bands.", "In our tests on five chlorides and bromides, the gap in r²SCAN with a U was up to 1.5 eV too narrow.", "With spin–orbit coupling a gap in r²SCAN+U+rVV10 is usually too narrow, unless the bands are inverted, so it needn't be nearer the real one than the gap without.", "r²SCAN+U+rVV10 can choose the wrong magnetic order, or give one to a crystal that really has none."], "caution": "Some of these results are doubtful; see the notes after them.", "structure": {"cell": {"a": 7.617, "c": 6.772}, "sites": [["V", "3d", 0.1444, 0.8556, 0], ["O", "1a", 0, 0, 0.076], ["I", "1b", "1/3", "2/3", 0.7747], ["I", "3d", 0.4996, 0.5004, 0.232], ["I", "3d", 0.8315, 0.1685, 0.7368]], "relaxed_in": "r²SCAN+U+rVV10 (U = 1 eV on V)", "starting_structure": "a calculated one from the Alexandria database"}, "values": {"electron_mass_mₑ": 4.4, "electron_masses_by_direction_mₑ": {"in the ab plane": 3.0, "along c": "over 50"}, "electron_density_of_states_mass_mₑ": 5.2, "effective_density_of_conduction_states_at_300_K_per_cm3": 3e+20, "conduction_bottom_at": "H", "distance_to_the_next_conduction_band_of_its_spin_eV": 0.0, "distance_to_the_conduction_bottom_of_the_other_spin_eV": 1.73, "hole_mass_mₑ": 0.74, "hole_masses_by_direction_mₑ": {"in the ab plane": 0.5, "along c": 14}, "hole_density_of_states_mass_mₑ": 1.8, "effective_density_of_valence_states_at_300_K_per_cm3": 5.9e+19, "valence_top_at": "Γ", "distance_to_the_next_valence_band_of_its_spin_eV": 0.0, "distance_to_the_valence_top_of_the_other_spin_eV": 0.12}, "ground_state": {"method": "r²SCAN+U+rVV10", "program": "dft", "energy_above_hull_meV_per_atom": 123, "magnetic_order": "ferromagnetic", "kind_of_order_is_decided_in_this_method": false}, "notes_on_the_results": {"notes": ["Spin–orbit coupling, which is left out, takes much of r²SCAN+U+rVV10's gap, so the real masses may be far from these, and even several times lighter.", "Electrons, whose edge lies at H: 2.95 mₑ in the ab plane and 110 along c, with a harmonic mean of 4.37. Their density-of-states mass, that of one band with both spins which would hold as many carriers as all their valleys do, is 5.24 mₑ. At the edge's own wavevector, the next band of its spin lies 0.18 eV higher. Among the states within 0.1 eV of the edge, that vertical distance falls to zero. The other spin's edge lies about 1.73 eV higher.", "Two bands of one spin meet at the valence top, to within 5 meV.", "HSE06 puts the conduction bottom at Γ, so the electrons' masses may differ from these.", "The gap of these bands, 0.38 eV, is well under HSE06's, 1.26, but HSE06 can overstate the gaps of such compounds, so either may be the nearer.", "The real crystal may be a metal, without these band edges.", "The remaining notes are on the crystal's structure and ground state.", "The magnetic order is undecided, since the lowest states are too close to rank with confidence."], "on_the_method": {"known_error": "We have no test on magnets or on bands as narrow as its electrons', whose masses depend strongly on the functional and the U, and whose real carriers often hop as small polarons."}}, "run_times": {"this_property": ["r²SCAN+U+rVV10 single point with band energies, 7 runs (11 atoms, 150 k-points, spin-polarised): from 25 s (bands at 2 k-points) to 2.6 min (bands at 320 k-points) on 16 vCPUs, summing to 8.4 min.", "BoltzTraP2, band interpolation and Boltzmann transport (11 atoms, 8 bands, 573 irreducible k-points): 18 s on 4 vCPUs (AMD EPYC).", "Together these used 2.3 vCPU-hours."]}}